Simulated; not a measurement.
{"formula": "ZnSnP2", "space_group": "I-42d", "property": "point defect", "of": {"defect": "interstitial H"}, "method": {"name": "DD-RSH-CAM supercell at one k-point, with the atoms held where r²SCAN left them after a search in PBEsol, and corrected for its size", "program": "VASP 6.6.1, with our DFT code for the band gap and the permittivities, and pydefect 0.10.1 for the correction", "known_error": "This sort of defect wasn't checked systematically, but donors' levels deeper than 0.1 eV were 0.4 eV from measured ones on average, and anion vacancies' 0.2 eV."}, "notes": ["Charges from +1 to −1 were calculated, in a supercell of 48 atoms whose images lie 10.6 Å apart. There, at one mean-value k-point, away from Γ, VASP relaxed nine defect structures with PBEsol, and then, with r²SCAN, the best at each charge that the defect held. A relaxation stops, often at its first step in the second functional, once it is predicted to gain under 4 meV more in the first or 8 meV in the second, and that gain is counted. One that runs out of steps may have up to 50 meV left. The size correction (after Kumagai and Oba) uses a static permittivity of 12.7 to 13.0 by axis.", "Only its likeliest places were calculated, so a lower one may have been missed. Only the nearest neighbours are listed, so longer bonds may be left out.", "The remaining notes are on the crystal's structure and ground state.", "The gap in r²SCAN is typically 20 to 30% too narrow, by our tests."], "structure": {"cell": {"a": 5.65, "c": 11.325}, "sites": [["Zn", "4a", 0, 0, 0], ["Sn", "4b", 0, 0, 0.5], ["P", "8d", 0.2283, 0.25, 0.125]], "relaxed_in": "r²SCAN", "starting_structure": "a calculated one from the Materials Project"}, "values": {"host_band_gap_eV": 1.75, "stable_charges": [1, -1], "transition_levels": [{"charges": "+1/-1", "above_valence_band_eV": 1.19, "below_conduction_band_eV": 0.56}]}, "ground_state": {"method": "r²SCAN", "program": "our DFT code", "energy_above_hull_meV_per_atom": 0, "magnetic_order": "none"}, "notes_on_the_results": {"notes": ["VASP then ran DD-RSH-CAM on three of the defect's structures and on the perfect cell, with the atoms held. Those are the states that were stable in r²SCAN or might become so, and the hybrid hasn't tested any other charge. The valence-band top is the perfect cell's highest level, moved by r²SCAN's step from its k-point to the true top, and the gap of 1.8 eV is DD-RSH-CAM's by our DFT code. These values leave out spin–orbit coupling, which narrows the ground state's gap by 0.02 eV. DD-RSH-CAM's share of exact exchange falls from 100% at short range to 10% at long range, which is the inverse of the crystal's electronic permittivity, and is half way between at 0.4 Å.", "As the Fermi level rises through the gap, the defect's charge goes from +1 to −1. (+1/−1) lies 1.19 eV above the valence-band top and 0.56 eV below the conduction-band bottom. It takes more than one electron at once (negative U), and there the charge 0 lies 0.33 eV higher.", "Counting from the valence-band top, the study from r²SCAN's energies, in HSE06's gap of 1.7 eV, has (+1/−1) at 1.14 eV. That puts (+1/−1) 0.54 eV below HSE06's conduction-band bottom.", "At a charge of +1, it has 1 P at 1.42 Å. At a charge of −1, it has 1 P at 1.42 Å, and one P atom has moved 0.7 Å towards it."]}, "run_times": {"this_property": ["Our DFT code, r²SCAN DFPT permittivity and Born charges with their ground state (8 atoms, 147 k-points, 8×8×8 k-mesh for the density and further k-points of its own for the field's response): 27 s on 16 vCPUs (AMD EPYC).", "Our DFT code, RPA@r²SCAN dielectric matrix at one q-point with its ground state (8 atoms, 4 k-points, 754 empty bands, 150 eV screening cutoff): 13 s on 16 vCPUs (AMD EPYC).", "Our DFT code, DD-RSH-CAM single point (8 atoms, 75 k-points): 29 s on 16 vCPUs (AMD EPYC).", "Our DFT code, DD-RSH-CAM's screened stand-in single point with band energies (8 atoms, 75 k-points, bands at 2 k-points): 41 s on 16 vCPUs (AMD EPYC).", "Our DFT code, r²SCAN single point (8 atoms, 75 k-points): 4 s on 4 vCPUs (AMD EPYC 9R45).", "Our DFT code, HSE06 single point with band energies (8 atoms, 75 k-points, bands at 2 k-points): 29 s on 16 vCPUs (AMD EPYC).", "Our DFT code, r²SCAN single point with band energies (8 atoms, 5×5×5 k-mesh, bands at 4 k-points): 10 s on 4 vCPUs (AMD EPYC).", "Our DFT code, r²SCAN DFPT Γ-point phonons, permittivity and Born charges with their ground state (8 atoms, 147 k-points, 8×8×8 k-mesh for the density and further k-points of its own for the field's response): 30 s on 16 vCPUs (AMD EPYC).", "pydefect, finite-size charge corrections, 11 runs: 2 to 3 s each on 4 vCPUs, summing to 24 s.", "Its runs, timed or not, include those on the perfect crystal, and the semilocal search for the defect's structures."]}}